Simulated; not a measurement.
{"formula": "RuPd3Pt12", "space_group": "P4/mmm", "property": "magnetic ground state among collinear orders", "method": {"name": "r²SCAN", "program": "dft", "known_error": "On metals with no moment on V to Ni or in an f shell in our tests, it told rightly whether a magnet has a net moment or is an antiferromagnet in 4 of 7, gave moments to 7 of 18 that have no magnetic order, and made weak magnets' moments several times too large. Its competing phases and elements may have used any of our builds. Put on one zero, their energies agreed within 0.13 meV per atom in nine of ten, but about one magnetic run in fifty ended in another state."}, "notes": ["The moments are spins alone, and a site's is that within a sphere whose radius is about 0.4 of its atom's shortest bond.", "A label such as Pd1 counts that element's sites, in the structure's order.", "The values with spin–orbit coupling rest on a further run, with no atom moved and the spins started along c. All the others leave it out.", "The magnetic orders were compared without spin–orbit coupling, which is strong on Ru, and can change which is lowest.", "r²SCAN can give a metal moments that are too large, or that the real one lacks, and can choose the wrong order."], "caution": "Some of these results are doubtful; see the notes after them.", "structure": {"cell": {"a": 3.925, "c": 15.714}, "sites": [["Ru", "1a", 0, 0, 0], ["Pd", "1b", 0, 0, 0.5], ["Pd", "2g", 0, 0, 0.2488], ["Pt", "1c", 0.5, 0.5, 0], ["Pt", "1d", 0.5, 0.5, 0.5], ["Pt", "2h", 0.5, 0.5, 0.2495], ["Pt", "4i", 0, 0.5, 0.1226], ["Pt", "4i", 0, 0.5, 0.3749]], "relaxed_in": "r²SCAN", "starting_structure": "a calculated one from the Alexandria database"}, "values": {"magnetic_order": "ferromagnetic", "kind_of_order_is_decided_in_this_method": true, "net_moment_μB_per_formula_unit": 5.37, "magnetisation_T": 0.26, "site_moments_μB": {"Ru": 1.75, "Pd1": 0.24, "Pd2": 0.18, "Pt1": 0.41, "Pt2": 0.1, "Pt3": 0.3, "Pt4": 0.34, "Pt5": 0.16}, "spin_polarisation_at_fermi_level_percent": -10, "with_spin_orbit": {"sizes_of_spin_moments_μB": {"Ru": 1.17, "Pd": 0.06, "Pt": {"from": 0.0, "to": 0.24}}, "net_spin_moment_μB_per_formula_unit": 2.64}, "without_it_on_the_same_k_points": {"sizes_of_spin_moments_μB": {"Ru": 1.59, "Pd": 0.15, "Pt": {"from": 0.02, "to": 0.34}}, "net_spin_moment_μB_per_formula_unit": 4.3}, "list_of_orders": [{"order": "spins opposed in none of the Ru–Ru pairs at 3.92 Å and all at 15.71 Å", "energy_meV_per_magnetic_atom": -8.4}, {"order": "parallel spins", "energy_meV_per_magnetic_atom": 0}, {"order": "spins opposed in all of the Ru–Ru pairs at 3.92 Å and none at 15.71 Å (0.6 μB on Ru)", "energy_meV_per_magnetic_atom": 33}, {"order": "spins opposed in all of the Ru–Ru pairs at 3.92 Å and all at 15.71 Å (0.6 μB on Ru)", "energy_meV_per_magnetic_atom": 33}]}, "ground_state": {"method": "r²SCAN", "program": "dft", "energy_above_hull_meV_per_atom": 9}, "notes_on_the_results": {"notes": ["By their coarse meshes of k-points, the list's energies can be several meV off.", "The polarisation is averaged over about 0.1 eV, and is negative since it favours the minority spin.", "This is the lowest state found from eight collinear starts. The list's distances and energies, per Ru, are from rougher runs with fewer k-points, on the structure relaxed from parallel spins. With the full k-points, and relaxed only where that promised a gain, the best other state lies 5.7 meV per Ru higher. The list leaves out further states, from +61 up."]}}